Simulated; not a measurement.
{"formula": "Hf3O3N2", "space_group": "Cmc2_1", "property": "large polarons", "method": {"name": "r²SCAN, by Fröhlich's model and Feynman's solution of it, from the band masses, the Born charges and the vibrations at Γ", "program": "dft", "known_error": "In our tests on six simple semiconductors and halides, the electrons' coupling lay within 20% of the value that follows from measurements in five (listed by Devreese, arXiv:cond-mat/0004497) and was half of it in CuCl (whose measured phonon we took from memory), and holes, edges of d or f bands and compounds of Pb, Bi or Po weren't tested."}, "notes": ["Spin–orbit coupling is left out. Where an edge is made of the levels of Hf, other than s levels, it can change that carrier's mass severalfold, and the other values change with the mass.", "Masses are in electron masses, at the polar phonons' energy from each band edge, and α is the Fröhlich coupling. The model leaves out short-range forces, which can trap a carrier whatever its α.", "Here k is in the reciprocal vectors of the cell that is given.", "The remaining notes are on the crystal's structure and ground state.", "The gap in r²SCAN is typically 20 to 30% too narrow, by our tests."], "caution": "Some of these results are doubtful; see the notes after them.", "values": {"electron_frohlich_coupling": null, "electron_polaron_binding_meV": null, "electron_polaron_mass_m_e": null, "hole_frohlich_coupling": 2.95, "hole_polaron_binding_meV": 250, "hole_polaron_mass_m_e": 5.8, "mean_longitudinal_polar_phonon_meV": 81}, "structure": {"cell": {"a": 3.939, "b": 10.621, "c": 10.708}, "sites": [["Hf", "4a", 0, 0.1362, 0], ["Hf", "4a", 0, 0.1363, 0.3851], ["Hf", "4a", 0, 0.1847, 0.6949], ["O", "4a", 0, 0.0438, 0.5631], ["O", "4a", 0, 0.2455, 0.2066], ["O", "4a", 0, 0.309, 0.8646], ["N", "4a", 0, 0.0475, 0.8316], ["N", "4a", 0, 0.294, 0.5213]], "relaxed_in": "r²SCAN", "starting_structure": "a calculated one from the Alexandria database"}, "ground_state": {"method": "r²SCAN", "program": "dft", "energy_above_hull_meV_per_atom": 89, "magnetic_order": "none"}, "notes_on_the_results": {"notes": ["ε∞ is 5.05 and ε₀ is 16.3, and 1/ε∞ − 1/ε₀, as a mean over directions, is 0.136. The longitudinal polar modes that screen most lie between 52 and 106 meV.", "Electrons, at the zone-boundary point k = (0, 1, 0): the conductivity mass is 1.5, and α uses ⟨√m⟩² = 2.1. Summed over the polar modes, α is 2.62, and with a mean phonon of 80 meV the length √(ħ/2mω) is 4.8 Å. That is only a few atomic spacings, so the model's values are rough, and the carrier may well trap itself and hop. The polaron is bound by 217 meV, and its mass is 2.8. With the band's anisotropy, the coupling is taken to add to the polaron's mass as α = 2.93 would in a round band. By direction and band, the masses run from about 0.93 to 8.1 or more, so one mass stands for them only roughly. None of these numbers for the electrons counts as a value, since in r²SCAN another valley at a point near k = (0.5, 0, 0), or a flat stretch of the band, lies within 0.05 eV of their edge, and the model leaves that out.", "Holes, at a point near k = (0.31, 1, 0): the conductivity mass is 2.2, and α uses ⟨√m⟩² = 2.8. Summed over the polar modes, α is 2.95, and with a mean phonon of 82 meV the length √(ħ/2mω) is 4.1 Å. The polaron is bound by 250 meV, and its mass is 5.8. With the band's anisotropy, the coupling is taken to add to the polaron's mass as α = 4.10 would in a round band. By direction and band, the masses run from about 0.96 to 11 or more, so one mass stands for them only roughly. So heavy a carrier, with so short a length, may really be a small polaron, which this model doesn't describe.", "The remaining notes are on the crystal's structure and ground state.", "The crystal lies 89 meV per atom above another structure of this formula, one from our own calculations in space group Cmc2_1 too but with its atoms arranged differently."]}, "run_times": {"this_property": ["r²SCAN DFPT Γ-point phonons, permittivity and Born charges with their ground state (16 atoms, 48 k-points, further k-points of its own for the field's response): 2.2 min on 16 vCPUs (Intel Xeon).", "r²SCAN single point with band energies, 8 runs (16 atoms, 48 k-points): from 23 s (bands at 1 k-point) to 81 s (bands at 56 k-points) on 4 vCPUs (Intel Xeon), summing to 4.6 min.", "r²SCAN single point with band energies (16 atoms, 48 k-points, bands at 99 k-points): 28 s on 16 vCPUs (Intel Xeon).", "Together these used 61 vCPU-minutes."]}}